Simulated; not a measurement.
{"formula": "PuTa4O12", "space_group": "I4/mmm", "property": "magnetic ground state among collinear orders", "method": {"name": "r²SCAN", "program": "dft", "known_error": "On compounds of Ce, Yb and the actinides in our tests, it told rightly whether a magnet has a net moment or is an antiferromagnet in 29 of 41, and gave moments to 30 of 43 that have no magnetic order."}, "notes": ["The moments are spins alone, and a site's is that within a sphere whose radius is about 0.4 of its atom's shortest bond.", "The values with spin–orbit coupling rest on a further run, with no atom moved and the spins started along c. All the others leave it out. A small change in an actinide's spin doesn't show that the coupling matters little.", "A partly filled 5f shell has several states in r²SCAN, and a calculation can end in one that is up to 0.1 eV per atom above the lowest, with another gap and another ranking of the magnetic orders.", "The moments on plutonium are the spins alone, without the orbital moment, which opposes the spin and is usually as large or larger. The real moments on plutonium, and their order, may be quite different, or they may vanish.", "r²SCAN puts the filled 5f levels of plutonium too high and the empty ones too low, so the real gap may be much wider than r²SCAN's, as it was by 1.5 to 2 eV in our tests of three dioxides."], "caution": "Some of these results are doubtful; see the notes after them.", "structure": {"cell": {"a": 7.802, "c": 7.626}, "sites": [["Pu", "2a", 0, 0, 0], ["Ta", "8f", 0.25, 0.25, 0.25], ["O", "8h", 0.283, 0.283, 0], ["O", "16n", 0, 0.2382, 0.1975]], "relaxed_in": "r²SCAN", "starting_structure": "a calculated one from the Alexandria database"}, "values": {"magnetic_order": "antiferromagnetic", "kind_of_order_is_decided_in_this_method": false, "net_moment_μB_per_formula_unit": 0.0, "site_moments_μB": {"Pu": [3.7, -3.7]}, "with_spin_orbit": {"sizes_of_spin_moments_μB": {"Pu": 3.54}}, "without_it_on_the_same_k_points": {"sizes_of_spin_moments_μB": {"Pu": 3.7}}, "list_of_orders_from_another_structure_or_filling": [{"order": "the ground state's order (spins opposed in half of the Pu–Pu pairs at 6.71 Å)", "energy_meV_per_magnetic_atom": -0.5}, {"order": "spins opposed in all of the Pu–Pu pairs at 6.71 Å", "energy_meV_per_magnetic_atom": -0.3}, {"order": "parallel spins", "energy_meV_per_magnetic_atom": 0}]}, "ground_state": {"method": "r²SCAN", "program": "dft", "energy_above_hull_meV_per_atom": 54}, "notes_on_the_results": {"notes": ["By their coarse meshes of k-points, the list's energies can be several meV off.", "The runs in the list of orders had another structure, spin state or filling of the orbitals than the ground state, so their energies don't measure the coupling of its spins.", "The lowest orders that were compared lie within 1 meV per magnetic atom of each other, so in this method the crystal would order only below about 10 K, if at all, unless other pairs of spins couple more strongly.", "The magnetic order is undecided, since the lowest states are too close to rank with confidence. One of them has a net moment of 4.0 μB per formula unit, and the values are for another. Spins are opposed in half of the Pu–Pu pairs at 6.71 Å and in all at 7.63 Å. The spins form alternating (101) layers, 5.5 Å apart. With its spins parallel, the net moment is 4.00 μB per formula unit, which counts the spin outside the spheres too.", "This is the lowest state found from three collinear starts. The list's distances and energies, per Pu, are from rougher runs with fewer k-points, on the structure to which parallel spins first relaxed. With the two compared states relaxed and with the full k-points, this state lies 0.2 meV per Pu below parallel spins. The gap depends on the order: in r²SCAN and on the same k-points, another state, with a net moment of 4.0 μB per formula unit, has a gap that is 0.07 eV narrower. In the rougher runs, an opposed order at −0.3 meV per Pu has a gap in r²SCAN that is 0.15 eV wider than parallel spins'.", "Parallel spins gain 37 meV per Pu by a distortion that changes the crystal's symmetry, to which an opposed order led, and the comparison allows for that. Much of that gain may come from another filling of the f orbitals, and not from the atoms' moves.", "In its magnetic order, a distortion strains the crystal by up to 0.5% and shifts atoms by up to 0.08 Å, which is averaged out in the structure that is given."]}}